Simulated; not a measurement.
{"material": "amorphous Bi₅₇La₄₃ oxide", "family": "optical oxide films and glasses", "design": {"base": "Bi", "second": "La", "second_percent": 43, "third": null, "third_percent": 0, "fourth": null, "fourth_percent": 0}, "nominal_atomic_percent": {"Bi": 22.8, "La": 17.2, "O": 60.0}, "method": "One cell of this glass, which learned potentials quenched from the melt and DFT then relaxed. One cell's values scatter about the glass's. Springs kept the hot anions from pairing. So fast a quench leaves more disorder than a real glass has, and the composition may really crystallise or unmix. VASP then calculated the cells in r²SCAN+rVV10 at one k-point, without spin. A cell counts as relaxed if no force is over 0.15 eV/Å. A learned potential proposes how the ions follow a strain or a field, and directions in which it slides are pinned. That can leave one cell's modulus a fifth too high. The moduli are Voigt's averages, an upper bound. Neighbours are counted within 1.32 times the cation's usual distance to its three nearest anions, and their means are over the cations. The mean bond length averages each kind of bond's median. The formation energy is from the elements' crystals and molecules, whose runs had their own cutoff and k-meshes, with no correction. ε∞ and the Born charges are plain r²SCAN's. ε∞ and the Born charges are from our DFT code, by perturbation theory on a 3×3×3 mesh, and the ions' part of κ from its r²SCAN+rVV10 forces at one k-point. For the charges and the ions' part, our DFT code first relaxed each cell's atoms and volume again, in r²SCAN+rVV10. ε∞, the other values and any relaxed structure shown are of the cells as VASP had relaxed them. The spectrum is VASP's r²SCAN+U, with a U of 3 eV on La's 4f shell, in Dudarev's form. It is of independent electrons on a 2×2×2 mesh, with the empty bands raised by HSE06's shift from r²SCAN+U's levels. Tauc's line is fitted where α is 30,000 to 200,000 per cm, and no gap is given where it ends well below the cells' lowest transitions. The index is at 633 nm, from our DFT code's ε∞, with that spectrum's dispersion.", "check_against_measurements": {"summary": "Against measurements on dense films and bulk glasses of oxides and oxynitrides, this method's mean error, and its root-mean-square error in a change, were: density 1% low and 5% (45 cases); Young's modulus 18% low and 21% (29 cases); index 1% high and 3% (34 cases); dielectric constant κ 3% low and 37% (76 cases); Tauc gap 13% low and 23% (31 cases, and 1 with no value). Over amorphous materials of all sorts, they were 1% high and 2% for 50 bond lengths, and 1% high and 13% for 53 coordination numbers. No formation energy or thermal conductivity was compared. Those cases had ε∞, the Born charges and the forces from VASP, so the index and κ with our DFT code's haven't been compared with measurements. Those cases had no U on La, so the Tauc gap and the index with it haven't been compared with measurements.", "properties": {"density": {"bar": "met", "least_change_taken_as_resolved": "12%"}, "Young's modulus": {"bar": "missed, with an error in a change of 21% (23% among films), against a bar of 11% and 64% for predicting no change", "least_change_taken_as_resolved": "26%"}, "refractive index": {"bar": "missed, with an error in a change of 4.1% among films, against a bar of 3.5% and 19% for predicting no change", "least_change_taken_as_resolved": "7%"}, "dielectric constant κ": {"bar": "missed, with an error in a change of 37% (45% among films), against a bar of 15% and 90% for predicting no change", "least_change_taken_as_resolved": "57%"}, "Tauc gap": {"bar": "missed, with an error in a change of 23%, against a bar of 9% and 39% for predicting no change", "least_change_taken_as_resolved": "26%"}, "mean bond length": {"bar": "missed, with an error in a change of 2.7% among films, against a bar of 2% and 22% for predicting no change", "least_change_taken_as_resolved": "4%"}, "mean coordination number": {"bar": "missed, with an error in a change of 13% (15% among films), against a bar of 10% and 69% for predicting no change", "least_change_taken_as_resolved": "17%"}}}, "known_limit": "In the comparison with measurements, five of nine films with much La or Zr had a calculated κ of 1.6 to 1.8 times the measured one, though two of LaLuO₃ had a third too little. So a rise in κ that comes from adding either may not be real.", "atoms_in_the_cell": {"Bi": 23, "La": 17, "O": 60}, "density_g_per_cm3": 7.376, "youngs_modulus_gpa": 52.101, "mean_coordination": 5.15, "mean_bond_length_angstrom": 2.337, "formation_energy_ev_per_atom": -2.307, "static_dielectric_constant": 23.434, "refractive_index": 2.256, "tauc_gap_ev": 3.189, "bulk_modulus_gpa": 47.906, "shear_modulus_gpa": 19.754, "electronic_dielectric_constant": 4.775, "hse06_gap_between_levels_at_gamma_ev": 3.513, "failures": [], "structure_from_the_learned_potential": {"cubic_cell_side_angstrom": 12.325, "positions_angstrom": {"Bi": [[3.845, 0.409, 5.716], [11.839, 9.154, 9.108], [9.284, 7.675, 6.067], [8.864, 10.467, 0.304], [10.747, 6.058, 0.083], [1.423, 7.425, 11.285], [4.11, 6.021, 9.864], [6.8, 10.632, 4.744], [0.284, 11.346, 5.338], [5.2, 9.535, 11.644], [8.049, 7.626, 2.484], [0.774, 1.514, 7.664], [11.873, 4.847, 5.311], [5.368, 8.715, 6.99], [8.387, 3.579, 2.267], [5.665, 5.567, 3.867], [4.548, 3.277, 0.69], [3.075, 9.857, 2.652], [11.116, 0.451, 10.355], [11.877, 8.587, 3.069], [12.307, 10.413, 0.231], [2.654, 0.388, 0.09], [9.747, 3.207, 8.004]], "La": [[2.686, 10.49, 8.831], [6.07, 11.934, 8.499], [6.773, 2.112, 5.231], [3.174, 4.339, 6.062], [1.135, 3.714, 11.993], [3.852, 2.452, 9.24], [1.847, 7.85, 6.076], [0.207, 4.903, 8.785], [10.028, 12.254, 3.466], [7.851, 1.65, 10.719], [6.924, 5.021, 7.759], [8.177, 8.174, 9.496], [7.348, 5.245, 11.463], [1.857, 2.031, 3.083], [2.01, 6.018, 2.706], [9.395, 11.215, 7.292], [6.304, 0.332, 1.872]], "O": [[0.101, 2.162, 9.55], [8.299, 0.144, 8.972], [2.057, 3.195, 7.755], [4.579, 10.828, 10.157], [7.689, 7.137, 7.264], [10.645, 12.257, 5.728], [2.451, 8.135, 1.712], [3.923, 1.223, 1.684], [5.217, 10.84, 0.922], [11.695, 3.229, 6.772], [1.845, 11.138, 1.54], [11.514, 11.742, 8.63], [1.18, 4.101, 4.207], [9.058, 6.81, 11.164], [7.38, 6.768, 4.31], [0.844, 9.504, 7.471], [5.643, 4.565, 5.673], [7.848, 11.137, 3.022], [8.225, 3.274, 6.565], [0.56, 7.188, 9.315], [1.182, 1.702, 0.896], [5.14, 1.434, 7.005], [11.192, 10.0, 4.446], [3.614, 8.183, 8.006], [7.52, 12.129, 6.024], [6.522, 3.664, 3.229], [0.328, 7.059, 4.273], [6.455, 6.538, 9.665], [7.674, 5.815, 1.546], [10.698, 11.219, 1.514], [3.254, 2.487, 11.514], [0.243, 0.448, 3.791], [8.512, 9.546, 5.564], [0.484, 12.064, 11.33], [3.344, 6.4, 4.817], [2.649, 0.489, 8.451], [11.763, 7.84, 11.863], [5.771, 1.386, 10.048], [9.987, 8.795, 7.839], [10.347, 10.621, 11.102], [5.418, 0.195, 4.214], [4.952, 4.896, 11.487], [2.176, 4.903, 10.225], [11.491, 4.732, 10.964], [1.506, 9.474, 10.661], [1.698, 9.59, 4.275], [6.732, 9.65, 8.257], [10.114, 5.217, 7.886], [0.977, 5.71, 6.621], [7.23, 9.609, 11.201], [3.458, 2.36, 4.841], [7.914, 3.808, 9.606], [8.252, 1.604, 3.205], [2.883, 4.074, 1.678], [0.559, 5.602, 0.954], [7.581, 3.033, 0.43], [4.557, 4.635, 8.322], [8.013, 0.026, 0.195], [10.026, 7.422, 3.003], [4.457, 10.691, 6.938]]}}, "structure_relaxed_by_dft": {"cubic_cell_side_angstrom": 12.231, "positions_angstrom": {"Bi": [[3.739, 0.353, 5.74], [11.777, 8.997, 9.119], [9.241, 7.624, 6.012], [8.823, 10.398, 0.348], [10.638, 5.996, 0.124], [1.433, 7.298, 11.358], [4.053, 6.042, 9.768], [6.739, 10.551, 4.766], [0.296, 11.217, 5.313], [5.144, 9.357, 11.565], [7.977, 7.682, 2.463], [0.709, 1.439, 7.59], [11.759, 4.777, 5.231], [5.378, 8.625, 6.924], [8.321, 3.625, 2.33], [5.607, 5.637, 3.783], [4.564, 3.217, 0.657], [3.133, 9.742, 2.606], [11.049, 0.486, 10.337], [11.838, 8.527, 3.017], [0.01, 10.322, 0.231], [2.675, 0.307, 0.039], [9.613, 3.17, 7.888]], "La": [[2.657, 10.387, 8.812], [5.991, 11.9, 8.458], [6.546, 2.142, 5.142], [3.157, 4.272, 5.966], [1.111, 3.617, 11.885], [3.749, 2.514, 9.176], [1.848, 7.782, 6.024], [0.205, 4.82, 8.694], [9.912, 12.18, 3.482], [7.782, 1.691, 10.672], [6.845, 5.022, 7.648], [8.106, 8.155, 9.432], [7.282, 5.24, 11.388], [1.917, 1.942, 3.041], [2.013, 5.944, 2.676], [9.328, 11.159, 7.291], [6.222, 0.251, 1.884]], "O": [[0.138, 2.183, 9.507], [8.232, 0.184, 8.962], [2.017, 3.145, 7.617], [4.553, 10.721, 10.116], [7.586, 7.148, 7.2], [10.583, 12.183, 5.713], [2.46, 8.044, 1.569], [3.947, 1.157, 1.643], [5.048, 10.621, 0.997], [11.586, 3.146, 6.69], [1.861, 11.052, 1.567], [11.42, 11.784, 8.536], [1.21, 4.018, 4.15], [8.987, 6.795, 11.089], [7.349, 6.83, 4.321], [0.843, 9.391, 7.46], [5.6, 4.586, 5.584], [7.785, 10.985, 2.98], [8.08, 3.261, 6.457], [0.568, 7.075, 9.312], [1.17, 1.616, 0.867], [5.036, 1.45, 6.996], [11.086, 9.904, 4.411], [3.599, 8.1, 7.949], [7.447, 12.095, 6.013], [6.363, 3.667, 3.116], [0.325, 6.94, 4.21], [6.336, 6.554, 9.604], [7.537, 5.833, 1.567], [10.617, 11.245, 1.494], [3.216, 2.406, 11.438], [0.288, 0.454, 3.788], [8.512, 9.528, 5.542], [0.577, 11.921, 11.147], [3.37, 6.381, 4.723], [2.644, 0.449, 8.361], [11.663, 7.818, 11.876], [5.691, 1.43, 10.028], [9.95, 8.716, 7.834], [10.294, 10.571, 11.016], [5.319, 0.093, 4.208], [4.909, 4.829, 11.355], [2.191, 4.744, 10.116], [11.38, 4.677, 10.877], [1.56, 9.352, 10.689], [1.663, 9.45, 4.217], [6.715, 9.645, 8.181], [10.047, 5.193, 7.686], [0.955, 5.666, 6.544], [7.183, 9.529, 11.166], [3.596, 2.338, 4.74], [7.869, 3.832, 9.491], [8.11, 1.604, 3.178], [2.894, 4.013, 1.643], [0.571, 5.584, 0.918], [7.703, 3.127, 0.403], [4.493, 4.667, 8.207], [7.9, 0.033, 0.2], [9.968, 7.376, 2.917], [4.411, 10.625, 6.863]]}}, "run_times": ["r²SCAN response to a field in our DFT code, 8 runs (100 atoms): 41 to 66 s each on one H100.", "r²SCAN+rVV10 relaxation in our DFT code, 4 runs (100 atoms): 102 to 308 s each on 8 vCPUs (AMD EPYC, Intel Xeon).", "r²SCAN+rVV10 force constants in our DFT code, along moves proposed by the learned potential PET-MAD-S 1.6, 4 runs (100 atoms): 169 to 992 s each on 8 vCPUs (AMD EPYC, Intel Xeon)."]}